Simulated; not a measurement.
{"formula": "RbRuHCl6", "space_group": "P-1", "property": "orbital make-up of the electronic states", "method": {"name": "r²SCAN+rVV10, with Löwdin's projections of the states", "program": "our DFT code", "known_error": "In our tests on 61 crystals, our DFT code and VASP agreed within 0.05 eV on a centre and 1 point on a share nine times in ten, but another choice of orbitals often changes a share by 10 to 60% of itself, and typically moves a centre by 0.1 eV, or by 0.3 for an early metal's d and 0.7 for a metal's p."}, "notes": ["Our DFT code projects the states on free atoms' orbitals, made orthogonal by Löwdin's method, and our own script averages over energy, so counts and shares are approximate.", "A shell's centre is the mean energy of the middle 80% of its filled states, over all its element's atoms, and its marks are the means around their 10% and 90% points. Its count includes its share of the bonds, so a formally empty shell has one too.", "Energies are from the valence-band top, and states are counted down to −12 eV, or −17 for Rb 4p and Cl 3p. A shell may have gaps between its marks, so its centre is a mean and needn't be a level. Weight in a distant band can pull a mark far out, and the centre too.", "The shares of the highest filled and the lowest empty state are means over any states that are degenerate with them. Those within 0.3 eV can differ, since a flatter band nearby can outweigh that state.", "The rest of the states lies in shells that aren't named, such as most elements' outer s, or in no orbital, as between the atoms. Most metals' empty p shells aren't projected on, so their neighbours' counts and shares take in part of that weight.", "These states are calculated without spin–orbit coupling, which would split Rb 4p.", "The remaining notes are on the crystal's structure and ground state.", "Without a U, the gap in r²SCAN+rVV10 of a compound with moments on an open d shell can be several times too narrow.", "r²SCAN+rVV10 can choose the wrong magnetic order, or give one to a crystal that really has none."], "caution": "The crystal's structure or ground state is in some doubt; see the notes after the results.", "values": {"filled_shells": {"Rb 4p": {"electrons_per_atom": 6.0, "centre_eV": -9.65, "lower_mark_eV": -9.7, "upper_mark_eV": -9.6}, "Ru 4d": {"electrons_per_atom": 6.3, "centre_eV": -3.33, "lower_mark_eV": -5.1, "upper_mark_eV": -0.4}, "H 1s": {"electrons_per_atom": 0.5, "centre_eV": -6.95, "lower_mark_eV": -7.2, "upper_mark_eV": -4.8}, "Cl 3p": {"electrons_per_atom": 5.4, "centre_eV": -2.79, "lower_mark_eV": -5.2, "upper_mark_eV": -1.1}}, "shares_within_0.3_eV_of_the_valence_band_top_percent": {"Ru 4d": 55, "Cl 3p": 43, "the rest": 1}, "shares_within_0.3_eV_of_the_conduction_band_bottom_percent": {"Ru 4d": 66, "Cl 3p": 32, "the rest": 2}, "shares_of_the_highest_filled_state_percent": {"Ru 4d": 53, "Cl 3p": 46, "the rest": 1}, "shares_of_the_lowest_empty_state_percent": {"Ru 4d": 70, "Cl 3p": 29, "the rest": 2}}, "structure": {"cell": {"a": 5.974, "b": 5.98, "c": 6.19, "alpha": 78.11, "beta": 77.18, "gamma": 94.43}, "sites": [["Rb", "1a", 0, 0, 0], ["Ru", "1h", 0.5, 0.5, 0.5], ["H", "1g", 0, 0.5, 0.5], ["Cl", "2i", 0.159, 0.3143, 0.4447], ["Cl", "2i", 0.2865, 0.5661, 0.8344], ["Cl", "2i", 0.4323, 0.848, 0.2924]], "relaxed_in": "r²SCAN+rVV10", "starting_structure": "a calculated one from the Alexandria database"}, "ground_state": {"method": "r²SCAN+rVV10", "program": "our DFT code", "energy_above_hull_meV_per_atom": 41, "magnetic_order": "antiferromagnetic"}, "notes_on_the_results": {"notes": ["The highest energy at which Rb 4p holds most of the states is −9.55 eV, and the next band begins 2.35 eV above that.", "The remaining notes are on the crystal's structure and ground state.", "The ground state leaves out spin–orbit coupling, which is strong on Ru, and can change or remove the moments, and with them the order and any gap."]}, "run_times": {"this_property": ["Our DFT code, r²SCAN+rVV10 single point with density of states (18 atoms, 60 k-points, 480-point k-mesh for the density of states, spin-polarised): 47 s on 16 vCPUs (AMD EPYC)."]}}